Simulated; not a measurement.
{"formula": "C9H10ClNO3", "space_group": "Cc", "property": "orbital make-up of the electronic states", "method": {"name": "r²SCAN+rVV10, with Löwdin's projections of the states", "program": "our DFT code", "known_error": "In our tests on 61 crystals, our DFT code and VASP agreed within 0.05 eV on a centre and 1 point on a share nine times in ten, but another choice of orbitals often changes a share by 10 to 60% of itself, and typically moves a centre by 0.1 eV, or by 0.3 for an early metal's d and 0.7 for a metal's p."}, "notes": ["Our DFT code projects the states on free atoms' orbitals, made orthogonal by Löwdin's method, and our own script averages over energy, so counts and shares are approximate.", "A shell's centre is the mean energy of the middle 80% of its filled states, over all its element's atoms, and its marks are the means around their 10% and 90% points. Its count includes its share of the bonds, so a formally empty shell has one too.", "What a shell has below the lowest energy that is counted, as in the 2s bands of N, O and F, is left out, so its count can be short.", "Energies are from the valence-band top, and states are counted down to −12 eV. A shell may have gaps between its marks, so its centre is a mean and needn't be a level. Weight in a distant band can pull a mark far out, and the centre too.", "The shares of the highest filled and the lowest empty state are means over any states that are degenerate with them. Those within 0.3 eV can differ, since a flatter band nearby can outweigh that state.", "The rest of the states lies in shells that aren't named, such as most elements' outer s, or in no orbital, as between the atoms.", "The remaining notes are on the crystal's structure and ground state.", "In a crystal of molecules, the gap in r²SCAN+rVV10 was typically 35 to 45% narrower than by G₀W₀ in our tests."], "values": {"filled_shells": {"C 2p": {"electrons_per_atom": 2.6, "centre_eV": -4.4, "lower_mark_eV": -8.9, "upper_mark_eV": -0.4}, "H 1s": {"electrons_per_atom": 0.6, "centre_eV": -5.82, "lower_mark_eV": -9.6, "upper_mark_eV": -2.3}, "O 2p": {"electrons_per_atom": 4.7, "centre_eV": -3.57, "lower_mark_eV": -8.1, "upper_mark_eV": -0.9}, "N 2p": {"electrons_per_atom": 4.1, "centre_eV": -5.73, "lower_mark_eV": -9.7, "upper_mark_eV": -1.1}, "Cl 3p": {"electrons_per_atom": 5.1, "centre_eV": -2.18, "lower_mark_eV": -5.5, "upper_mark_eV": -0.8}}, "shares_within_0.3_eV_of_the_valence_band_top_percent": {"C 2p": 83, "Cl 3p": 10, "O 2p": 5, "H 1s": 1, "N 2p": 1, "the rest": 1}, "shares_within_0.3_eV_of_the_conduction_band_bottom_percent": {"C 2p": 63, "Cl 3p": 10, "O 2p": 7, "N 2p": 6, "H 1s": 2, "the rest": 11}, "shares_of_the_highest_filled_state_percent": {"C 2p": 83, "Cl 3p": 12, "O 2p": 3, "H 1s": 1, "the rest": 1}, "shares_of_the_lowest_empty_state_percent": {"C 2p": 61, "Cl 3p": 9, "O 2p": 9, "N 2p": 8, "H 1s": 2, "the rest": 11}}, "structure": {"cell": {"a": 5.436, "b": 29.472, "c": 5.846, "beta": 108.9}, "sites": [["C", "4a", 0, 0.0523, 0], ["C", "4a", 0.0461, 0.1485, 0.1723], ["C", "4a", 0.0446, 0.1712, 0.9628], ["C", "4a", 0.1334, 0.0638, 0.27], ["C", "4a", 0.1876, 0.305, 0.6909], ["C", "4a", 0.188, 0.2821, 0.4827], ["C", "4a", 0.2451, 0.1123, 0.2752], ["C", "4a", 0.3658, 0.3394, 0.7858], ["C", "4a", 0.3664, 0.2942, 0.3689], ["H", "4a", 0.0297, 0.0594, 0.561], ["H", "4a", 0.049, 0.2961, 0.7815], ["H", "4a", 0.0495, 0.2551, 0.4082], ["H", "4a", 0.1447, 0.4588, 0.25], ["H", "4a", 0.1486, 0.4502, 0.547], ["H", "4a", 0.1834, 0.1619, 0.8732], ["H", "4a", 0.2763, 0.0039, 0.367], ["H", "4a", 0.3868, 0.1113, 0.1792], ["H", "4a", 0.3667, 0.3565, 0.9499], ["H", "4a", 0.3652, 0.277, 0.2045], ["O", "4a", 0.1381, 0.0496, 0.8663], ["O", "4a", 0.3463, 0.0347, 0.368], ["O", "4a", 0.4473, 0.4402, 0.8838], ["N", "4a", 0.2463, 0.4537, 0.4274], ["Cl", "4a", 0.4301, 0.1262, 0.584]], "relaxed_in": "r²SCAN+rVV10", "starting_structure": "a measured one from the Crystallography Open Database"}, "ground_state": {"method": "r²SCAN+rVV10", "program": "our DFT code", "energy_above_hull_meV_per_atom": 227, "magnetic_order": "none"}, "notes_on_the_results": {"notes": ["The remaining notes are on the crystal's structure and ground state.", "Its volume ends 6% smaller than in the measured structure from which it began. The calculation leaves out thermal and zero-point expansion."]}, "run_times": {"this_property": ["Our DFT code, r²SCAN+rVV10 single point with density of states (48 atoms, 5×5×5 k-mesh, 1,210-point k-mesh for the density of states): 3.5 min on 16 vCPUs (AMD EPYC)."]}}